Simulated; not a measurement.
{"formula": "C11H16N4O", "space_group": "P-1", "property": "effective masses", "method": {"name": "r²SCAN+rVV10 without spin–orbit coupling or phonons, as the bare bands' conductivity masses, averaged over each edge's carriers at 300 K", "program": "The DFT code and BoltzTraP2 26.3.1"}, "notes": ["A carrier's mass is the harmonic mean over directions.", "The distance to the next band is the least at one k-point, among the states within 0.1 eV of the edge.", "Values are capped at 50 mₑ. A heavier mass is only rough, and the interpolation's noise can make it far too light.", "Coordinates of k are in the reciprocal axes of the conventional cell.", "The remaining notes are on the crystal's structure and ground state.", "In a crystal of molecules, the gap in r²SCAN+rVV10 was typically 35 to 45% narrower than by G₀W₀ in our tests."], "values": {"electron_mass_mₑ": 3.2, "electron_masses_by_direction_mₑ": {"at 27° from the normal to the ac plane": 2.0, "at 8° from [111]": 2.9, "at 27° from the normal to the bc plane": 13}, "electron_density_of_states_mass_mₑ": 3.5, "effective_density_of_conduction_states_at_300_K_per_cm3": 1.6e+20, "conduction_bottom_at": "zone-boundary point k = (0.5, 0.5, 0.5)", "distance_to_the_next_conduction_band_eV": 0.02, "hole_mass_mₑ": 4.1, "hole_masses_by_direction_mₑ": {"at 3° from [1−10]": 1.5, "at 8° from [110]": 18, "at 3° from the normal to the ab plane": "over 50"}, "hole_density_of_states_mass_mₑ": 6.8, "effective_density_of_valence_states_at_300_K_per_cm3": 4.4e+20, "valence_top_at": "zone-boundary point k = (0, 0.5, 0)", "distance_to_the_next_valence_band_eV": 0.02}, "structure": {"cell": {"a": 6.759, "b": 7.21, "c": 11.884, "alpha": 86.56, "beta": 81.85, "gamma": 64.06}, "sites": [["C", "2i", 0.0078, 0.3662, 0.1964], ["C", "2i", 0.127, 0.1384, 0.9158], ["C", "2i", 0.1575, 0.7154, 0.4869], ["C", "2i", 0.1601, 0.1857, 0.2514], ["C", "2i", 0.1984, 0.5974, 0.8367], ["C", "2i", 0.2754, 0.404, 0.8858], ["C", "2i", 0.2798, 0.6928, 0.3677], ["C", "2i", 0.3458, 0.1799, 0.6229], ["C", "2i", 0.3685, 0.1437, 0.2826], ["C", "2i", 0.4441, 0.9481, 0.33], ["C", "2i", 0.4796, 0.2816, 0.939], ["H", "2i", -0.011, 0.8398, 0.4896], ["H", "2i", 0.009, 0.1126, 0.8731], ["H", "2i", 0.0864, 0.1349, 1.0078], ["H", "2i", 0.1436, 0.5709, 0.5088], ["H", "2i", 0.1674, 0.8352, 0.6262], ["H", "2i", 0.2004, 0.645, 0.3088], ["H", "2i", 0.2932, 0.0182, 0.8901], ["H", "2i", 0.2256, 0.1187, 0.6509], ["H", "2i", 0.2793, 0.6981, 0.8272], ["H", "2i", 0.2758, 0.3396, 0.6518], ["H", "2i", 0.3725, 0.1803, 0.53], ["H", "2i", 0.4506, 0.5758, 0.3676], ["H", "2i", 0.4392, 0.2773, 0.0314], ["H", "2i", 0.4512, 0.2431, 0.2749], ["H", "2i", 0.4045, 0.6493, 0.0797], ["H", "2i", 0.4372, 0.8772, 0.0924], ["O", "2i", 0.2768, 0.7574, 0.5631], ["N", "2i", 0.0556, 0.5264, 0.1695], ["N", "2i", 0.1086, 0.0271, 0.2784], ["N", "2i", 0.1187, 0.3363, 0.8797], ["N", "2i", 0.2841, 0.8845, 0.3257]], "relaxed_in": "r²SCAN+rVV10", "starting_structure": "a measured one from the Crystallography Open Database"}, "ground_state": {"method": "r²SCAN+rVV10", "program": "dft", "energy_above_hull_meV_per_atom": 183, "magnetic_order": "none"}, "notes_on_the_results": {"notes": ["Holes, whose edge lies at the zone-boundary point k = (0, 0.5, 0): 1.51 mₑ at 3° from [1−10], 17.6 at 8° from [110] and 130 at 3° from the normal to the ab plane, with a harmonic mean of 4.12. Their density-of-states mass, with all bands and valleys, is 6.77 mₑ. At the edge's own wavevector, the next band lies 0.03 eV lower. Among the states within 0.1 eV of the edge, that vertical distance falls to about 0.02 eV.", "The remaining notes are on the crystal's structure and ground state.", "Its volume ends 6% smaller than in the measured structure from which it began. The calculation leaves out thermal and zero-point expansion."], "on_the_method": {"known_error": "We have no test on crystals of molecules or on bands as narrow as its electrons' and holes', whose masses depend strongly on the functional, and whose real carriers often hop as small polarons."}}, "run_times": {"this_property": ["r²SCAN+rVV10 single point with band energies, 5 runs (64 atoms, 18 k-points): from 25 s (bands at 56 k-points) to 1.7 min (bands at 302 k-points) on 16 vCPUs, summing to 4.7 min.", "BoltzTraP2, band interpolation and Boltzmann transport (64 atoms, 4 bands, 530 irreducible k-points): 6 s on 4 vCPUs (AMD EPYC).", "Together these used 76 vCPU-minutes."]}}